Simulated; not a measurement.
{"formula": "Hf3Pd4In2", "space_group": "P-3m1", "property": "electric field gradients and quadrupole couplings", "method": {"name": "r²SCAN", "program": "our DFT code", "known_error": "In our tests on 74 crystals, 83 quadrupole couplings of various elements lay typically 10% from the measured ones, and within 25% four times in five, though small ones can be far off."}, "notes": ["The gradients are for atoms at rest. Vzz is the tensor's principal value of largest size. A coupling is the size of eQVzz/h, for the isotope's tabulated quadrupole moment Q (Stone, IAEA, INDC(NDS)-0833, 2021). A site's number counts its element's sites in the structure's order.", "Spin–orbit coupling is left out, which can move the gradients at and beside Hf and In. In our tests it moved some heavy elements' by next to nothing, and Bi's in Bi₂Se₃ by over half."], "caution": "Some of these results are doubtful; see the notes after them.", "values": {"sites": {"Hf1": {"Vzz_1e21_V_per_m2": 13.9, "asymmetry": 0.0, "isotope": "177Hf", "quadrupole_coupling_size_MHz": 1136, "highest_NQR_line_MHz": 243}, "Hf2": {"Vzz_1e21_V_per_m2": 4.66, "asymmetry": 0.0, "isotope": "177Hf", "quadrupole_coupling_size_MHz": 380, "highest_NQR_line_MHz": 81.4}, "Pd1": {"Vzz_1e21_V_per_m2": -3.11, "asymmetry": 0.0, "isotope": "105Pd", "quadrupole_coupling_size_MHz": 49.6, "highest_NQR_line_MHz": 14.9}, "Pd2": {"Vzz_1e21_V_per_m2": -1.43, "asymmetry": 0.0, "isotope": "105Pd", "quadrupole_coupling_size_MHz": 22.9, "highest_NQR_line_MHz": 6.86}, "In": {"Vzz_1e21_V_per_m2": -5.74, "asymmetry": 0.0, "Vzz_axis": "along c (towards a neighbouring Pd)", "isotope": "115In", "quadrupole_coupling_size_MHz": 107, "highest_NQR_line_MHz": 17.9}}}, "structure": {"cell": {"a": 4.637, "c": 8.714}, "sites": [["Hf", "1a", 0, 0, 0], ["Hf", "2d", "1/3", "2/3", 0.4163], ["Pd", "2c", 0, 0, 0.3395], ["Pd", "2d", "1/3", "2/3", 0.0875], ["In", "2d", "1/3", "2/3", 0.7736]], "relaxed_in": "r²SCAN", "starting_structure": "a calculated one from the Alexandria database"}, "ground_state": {"method": "r²SCAN", "program": "our DFT code", "energy_above_hull_meV_per_atom": 82, "magnetic_order": "none"}, "notes_on_the_results": {"notes": ["By Löwdin's projections, In's p orbital along the axis of Vzz holds 0.92 electrons, and the two across it 0.87 each on average. These counts move charge from anions to cations, so they compare only between sites with like neighbours, and to about 0.03 electron. In our tests an imbalance of under 0.2 electron followed the gradient poorly.", "The gradient at Pd1 and Pd2 is what is left of large parts that cancel. In our repeats of gradients over 0.3 × 10²¹ V/m² that passed our other checks, our DFT code's and VASP's sizes differed by over a quarter at 3 of 36 sites of Pd and 12 of 55 of Pt.", "At Hf1, Hf2, Pd1 and Pd2, a coarser mesh of k-points may change the gradient by up to a quarter, or by 0.04 × 10²¹ V/m² where it is small."]}, "run_times": {"this_property": ["Our DFT code, r²SCAN single point with electric field gradients, 2 runs (9 atoms): 18 s (3,000 k-points) and 21 s (1,536 k-points) on 16 vCPUs.", "Our DFT code, r²SCAN single point (9 atoms, 648 k-points): 65 s on 4 vCPUs (Intel Xeon).", "Together these used 15 vCPU-minutes."]}}